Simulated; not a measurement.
{"material": "amorphous Be₂P₂O₇ on 4H-SiC", "family": "amorphous insulators on GaN and silicon carbide", "design": {"channel": "4H-SiC", "host": "P", "guest": "Be", "share": 0.5, "nitrogen": 0}, "what": "band alignment of amorphous Be₂P₂O₇ on 4H-SiC(0001)", "method": "The line-up is the mean of 10 stacks in r²SCAN, and the insulator's edges are the median of 6 vibrating cells in dielectric-dependent PBE0. All were quenched with the learned potential PET-MAD. The channel's edges are HSE06's, with spin–orbit coupling. The code is our DFT code, but for the channel's lattice and spin–orbit shift and the permittivity, which are VASP's. The interfaces are abrupt, with no interlayer. A stack has a gap if r²SCAN gives it over 0.3 eV at its one k-point. The others are averaged in, and the barriers are unsound if they are the majority. The optical permittivity is from r²SCAN in VASP.", "check_against_measurements": {"summary": "Barriers for holes were compared with 18 photoemission values from three groups, mostly of simple oxides on GaN. A change of insulator within one group's values was 0.63 eV off, against 1.03 eV for predicting no change, but among the metal oxides alone it was hardly better than predicting no change. Barriers for electrons failed the same check (1.6 eV off, no better than no change), and oxynitrides, the interface's own dipole and the other properties are unchecked.", "properties": {"barrier for holes": {"bar": "missed, with an error in a change of 0.63 eV, where 0.5 was allowed and predicting no change gives 1.03", "least_change_taken_as_resolved": "0.65 eV"}}, "failed": {"barrier for electrons": "an error in a change of 1.63 eV, against a bar of 0.50 and 1.60 for predicting no change"}}, "known_limit": "Against 12 measured cases on GaN and SiC, ten of this method's conduction edges were within about 0.8 eV, as often high as low. MgO's was about 3 eV too low, and that of an oxide of Al and Ti 1.5 eV too high. So a change in the barrier for electrons between insulators was no better than predicting none.", "caveats": ["By our own rule, a cell is partly crystallised if its cations' strongest Bragg peak is over half a perfect crystal's. Glassy ones have 0.15 to 0.4 of it, and some lie between.", "The hybrid's gaps of these glasses can miss those of real films by about 2 eV either way. Silica's is 9.9 eV against a measured 8.9 (Afanas'ev and Stesmans, 2000), and MgO's barriers on GaN are 2.3 eV for holes and 0.1 for electrons, against a measured 1.2 and 2.8 (Supardan and colleagues, 2019)."], "percent_of_stacks_with_a_gap": 70.0, "channel_gap_ev": 3.137, "values": {"electron_barrier_ev": 3.653, "hole_barrier_ev": 2.836, "insulator_gap_ev": 9.626, "density_g_cm3": 2.151, "optical_permittivity": 2.143}, "standard_errors_of_sampling": {"electron_barrier_ev": 0.324, "hole_barrier_ev": 0.328, "insulator_gap_ev": 0.175, "density_g_cm3": 0.015, "optical_permittivity": 0.013}, "partly_crystallised_but_counted_with_the_rest": {"stacks": "0 of 10", "cells_of_the_glass": "0 of 6"}, "definitions": "The barrier for holes is the channel's valence edge less the insulator's, and that for electrons is the insulator's conduction edge less the channel's. By our own rule, the glass's valence edge passes over one filled level for every 20 anions, which in oxides usually puts it 0.2 to 0.7 eV under the highest, and with nitrogen can put it further. Its conduction edge passes over up to as many empty levels that are spread over fewer than ten atoms.", "run_times": ["r²SCAN and HSE06 on the channel's crystal in our DFT code (8 atoms): 8 s on 16 vCPUs (Intel Xeon).", "melt, quench and vibrations of the glass with PET-MAD, 6 runs (121 atoms): 2,097 to 3,179 s each on 4 vCPUs (AMD EPYC).", "r²SCAN relaxation of the glass in our DFT code, 6 runs (121 atoms): 246 to 462 s each on 16 vCPUs (Intel Xeon).", "levels of the glass in our DFT code, once with HSE06 and twice with dielectric-dependent PBE0, 6 runs (121 atoms): 298 to 713 s each on 16 vCPUs (Intel Xeon).", "melt and quench of the insulator on the channel with PET-MAD, 10 runs (290 atoms): 1,028 to 1,959 s each on 16 vCPUs (AMD EPYC, Intel Xeon).", "r²SCAN relaxation of the stack in our DFT code, 10 runs (386 atoms): 204 to 654 s each on 16 vCPUs (Intel Xeon)."]}